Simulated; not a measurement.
{"material": "amorphous TiO₂", "defect": "C in place of Ti", "method": "These results are calculated by density functional theory, in the hybrid HSE06 unless a key names another functional. The film is modelled by 6 periodic cells, with no surface, which were chosen from 8 for a low energy and a wide gap. First the learned potential PET-MAD-S 1.6 quenched them from the melt at about 50 K/ps, with springs to keep hot anions from pairing. r²SCAN then aged each by keeping whichever of over 100 local disturbances lowered it, and r²SCAN+rVV10 relaxed it to zero stress. Plain r²SCAN then relaxed its atoms once more. Each site is a random Ti atom of a cell. The film only relaxes about the defect, and isn't melted or annealed with it, so an impurity that was there during growth may be bonded otherwise. Our plane-wave PAW DFT code relaxed each charge at fixed volume and spin, first in r²SCAN (500 eV) from distorted starts and from the neighbouring charges' structures, and then in HSE06 (450 eV) from the best of those, at Γ. Spin–orbit coupling and zero-point motion are left out. Charged cells have Kumagai and Oba's correction, and vertical levels that of Gake et al., both in our own code, with the film's dielectric constants from perturbation theory in r²SCAN, at Γ in one to three of its cells.", "known_error": "In our tests, mostly on vacancies, H and main-group guests in oxides and nitrides, a site's thermodynamic level in HSE06 moved by 0.05 eV in VASP at the same structures (root mean square), by 0.2 in a cell four times as large, and by 0.2 with 60% more starts, which moved a mean of six sites by 0.1. Most hardly moved, and a few by 1 eV or more. Those starts moved HSE06's vertical levels by 0.4 eV, and formation energies in both HSE06 and r²SCAN by 0.2, apart from two sites in Si₃N₄. Where we compared them, HSE06's gaps of such cells lay from about 1.5 eV under measured ones (SiO₂ and AlN) to about 1 over (Nb₂O₅), so whether a level near an edge is in a real film's gap isn't settled.", "check_against_measurements": "In HSE06, eleven vertical levels in amorphous oxides were 0.9 eV from measured absorption, photoemission and detrapping energies (root mean square), which misses our bar of 0.6, though an absorption also has the attraction that these leave out. The error in a change was 1.2 eV, against 2.1 for predicting none. HSE06's thermodynamic levels in two silicate glasses failed against redox potentials in melts: under 80% of pairs were in order, and changes were worse than predicting none. A melt compensates each charge and these cells don't, and the errors follow the defect's charge, by about 1 eV for each unit.", "definitions": "A level is the Fermi level at which two relaxed charges are equal in energy, whatever barrier lies between them. A vertical level keeps the atoms of its first charge, and has no attraction between electron and hole. Each method's edges are its own highest filled and lowest empty levels of the same cell with nothing added. They can be tail states, and they and the film's own traps can lie on the miscoordinated atoms that a fast quench leaves. U is the level at which a charge gains an electron less that at which it loses one. It is given only at sites where every carrier is on or beside the defect, and the spin on the C changes in both steps with no bond between anions made or broken, so its mean needn't be the difference of the mean levels. A carrier counts as spread if under about half of it lies in a sphere of 15 atoms' volume. So small a cell can't hold a shallow, hydrogen-like state. A state with no unpaired electron is spin-restricted. Each method has its own state of each charge, which is the lowest that it found, except that one with a spread carrier has to be 0.7 eV lower to count, and one with a carrier trapped elsewhere 0.5 eV. Charges that weren't tried can be lower, as the film itself can trap further carriers. A bond is any contact within 0.45 Å of the covalent radii's sum that no third atom bridges at over 80°. Formation energies have the Fermi level at the method's own valence edge, and exchange atoms with graphite and ω-Ti. They leave out what the glass itself gained, where undoing the defect shows a gain. If the C held all the change, its formal valence would be the charge plus 4. An atom's spin or share is that in its Voronoi cell.", "charges_tried": ["+1", "0", "−1", "−2"], "site": "4 of 6", "place_angstrom": [10.9, 5.87, 10.48], "bonds_of_the_Ti_that_was_there_in_r2scan": "O at 1.85, O at 1.92, O at 2.00, O at 2.05, O at 2.08, O at 2.10, O at 2.44 Å", "the_host_cells_atoms_by_number_of_bonds_in_r2scan": {"O": {"2": 16, "3": 46, "4": 10}, "Ti": {"4": 2, "5": 7, "6": 22, "7": 5}}, "structure_before_relaxing_made_from_the_r2scan_host": {"lattice_angstrom": [[10.589, 0.21, 0.247], [0.209, 10.843, 0.093], [0.248, 0.098, 10.787]], "positions_angstrom": {"O1": [4.36, 4.48, 0.69], "O2": [4.4, 3.55, 3.91], "O3": [6.6, 5.68, 9.8], "O4": [8.26, 1.69, 6.59], "O5": [0.23, 1.23, 9.55], "O6": [7.53, 3.65, 0.26], "O7": [5.27, 7.75, 9.95], "O8": [6.3, 8.4, 4.4], "O9": [2.71, 1.0, 9.96], "O10": [9.65, 1.86, 1.42], "O11": [5.15, 6.38, 3.42], "O12": [9.17, 4.1, 5.79], "O13": [9.73, 1.47, 4.36], "O14": [2.16, 7.64, 7.29], "O15": [6.7, 1.44, 4.33], "O16": [5.92, 8.26, 1.43], "O17": [1.65, 4.91, 0.65], "O18": [1.21, 3.0, 5.16], "O19": [9.97, 8.36, 7.82], "O20": [5.02, 11.01, 8.32], "O21": [1.53, 2.36, 2.55], "O22": [9.52, 4.67, 0.93], "O23": [6.15, 6.33, 6.13], "O24": [5.36, 10.74, 5.59], "O25": [3.48, 8.51, 4.7], "O26": [8.58, 3.46, 3.26], "O27": [1.55, 10.95, 1.4], "O28": [8.72, 2.81, 9.04], "O29": [8.7, 8.13, 2.75], "O30": [2.65, 4.91, 3.05], "O31": [4.94, 8.17, 7.07], "O32": [1.84, 6.01, 9.26], "O33": [10.25, 10.26, 3.14], "O34": [4.23, 5.68, 8.46], "O35": [10.91, 2.48, 7.53], "O36": [5.1, 2.55, 6.89], "O37": [10.17, 9.68, 0.49], "O38": [9.34, 7.13, 9.93], "O39": [0.26, 6.91, 0.8], "O40": [6.67, 3.71, 5.25], "O41": [6.74, 1.2, 0.63], "O42": [2.88, 9.31, 10.65], "O43": [2.73, 1.71, 7.47], "O44": [11.11, 8.79, 5.41], "O45": [5.82, 2.89, 9.52], "O46": [7.45, 5.16, 7.65], "O47": [3.3, 1.69, 4.91], "O48": [8.9, 10.67, 8.82], "O49": [8.42, 9.99, 5.31], "O50": [7.3, 6.3, 1.31], "O51": [4.2, 1.84, 1.37], "O52": [4.95, 10.31, 0.23], "O53": [2.67, 10.22, 6.71], "O54": [0.58, 3.67, 9.79], "O55": [10.02, 5.3, 8.28], "O56": [1.89, 4.13, 7.5], "O57": [6.98, 10.3, 2.7], "O58": [10.8, 6.26, 3.55], "O59": [3.26, 3.32, 9.47], "O60": [7.68, 5.84, 3.73], "O61": [0.97, 5.72, 5.89], "O62": [1.43, 8.18, 2.59], "O63": [10.82, 11.07, 6.74], "O64": [1.62, 10.93, 4.31], "O65": [6.15, 3.85, 2.23], "O66": [8.93, 6.74, 6.02], "O67": [0.88, 9.55, 8.85], "O68": [3.35, 6.85, 1.35], "O69": [7.35, 7.69, 8.48], "O70": [3.64, 5.91, 5.79], "O71": [7.95, 9.17, 10.67], "O72": [3.68, 9.83, 2.31], "Ti73": [6.67, 10.25, 0.93], "Ti74": [4.72, 7.19, 5.14], "Ti75": [4.5, 4.93, 2.55], "Ti76": [3.33, 4.97, 10.17], "Ti77": [9.33, 1.34, 7.91], "Ti78": [10.54, 7.0, 5.12], "Ti79": [0.19, 1.1, 2.45], "Ti80": [3.29, 0.39, 0.86], "Ti81": [7.06, 7.41, 10.6], "Ti82": [7.59, 5.26, 5.56], "Ti83": [10.26, 8.7, 2.05], "Ti84": [9.67, 3.01, 10.75], "Ti85": [5.87, 6.61, 8.03], "Ti86": [2.47, 3.14, 3.86], "Ti87": [4.48, 9.92, 6.96], "Ti88": [1.69, 1.22, 5.97], "Ti89": [2.62, 5.83, 7.33], "Ti90": [1.63, 6.22, 1.99], "Ti91": [8.24, 2.57, 4.84], "Ti92": [4.11, 8.37, 0.59], "Ti93": [1.15, 9.03, 7.07], "Ti94": [7.24, 4.03, 9.18], "Ti95": [2.43, 9.41, 3.56], "Ti96": [5.74, 2.72, 0.76], "Ti97": [8.95, 6.79, 8.0], "Ti98": [1.48, 10.5, 10.35], "Ti99": [6.82, 10.24, 4.49], "Ti100": [10.8, 4.31, 6.84], "Ti101": [9.6, 9.2, 9.55], "Ti102": [1.59, 2.42, 8.87], "Ti103": [5.2, 2.29, 5.07], "Ti104": [4.44, 1.93, 8.4], "Ti105": [7.01, 7.44, 2.92], "Ti106": [10.11, 10.49, 5.02], "Ti107": [7.96, 4.62, 2.05], "C108": [10.9, 5.87, 10.48]}}, "gap_in_hse06_ev": 4.23, "gap_in_r2scan_ev": 2.96, "levels": [{"charges": "+1/0", "above_valence_edge_in_hse06_ev": 1.39, "below_conduction_edge_in_hse06_ev": 2.84, "above_valence_edge_in_r2scan_ev": 0.75, "notes_on_hse06": ["Here a carrier lies mainly on the film's atoms beyond the defect's first neighbours at charge +1, in a trap that the film has anyway or that the defect made."]}, {"charges": "0/−1", "above_valence_edge_in_hse06_ev": 3.25, "below_conduction_edge_in_hse06_ev": 0.99, "above_valence_edge_in_r2scan_ev": 2.79, "notes_on_hse06": ["Here a carrier lies mainly on the film's atoms beyond the defect's first neighbours at charge −1, in a trap that the film has anyway or that the defect made."]}, {"charges": "−1/−2", "above_valence_edge_in_hse06_ev": 3.59, "below_conduction_edge_in_hse06_ev": 0.64, "above_valence_edge_in_r2scan_ev": 3.0, "notes_on_hse06": ["Here a carrier lies mainly on the film's atoms beyond the defect's first neighbours at charge −1 and −2, in a trap that the film has anyway or that the defect made."]}], "states_in_hse06": [{"charge": "+1", "unpaired_electrons": 1, "carriers": "some trapped elsewhere in the film", "lowest_of_the_charges_tried_at_fermi_levels": "below 1.39 eV", "formation_energy_in_r2scan_ev": 5.9, "correction_included_in_hse06_ev": -0.16, "bonds_of_the_added_C": "O at 1.26, O at 1.27, O at 1.30 Å", "atoms_with_most_spin": [{"atom": "O39", "spin": 0.74, "from_the_added_atom_angstrom": 2.9, "bonds": "Ti at 1.93, Ti at 1.96 Å"}, {"atom": "O32", "spin": 0.15, "from_the_added_atom_angstrom": 1.3, "bonds": "C at 1.26, Ti at 2.25, Ti at 2.54 Å"}, {"atom": "O68", "spin": 0.12, "from_the_added_atom_angstrom": 5.0, "bonds": "Ti at 1.83, Ti at 2.03, Ti at 2.15 Å"}], "unpaired_electrons_tried_in_either_method": [1], "starts": {"HSE06": 3, "r²SCAN": 13}, "largest_force_ev_per_angstrom": 0.05, "relaxed_positions_of_atoms_that_moved_over_0.15_angstrom": {"O1": [4.61, 4.43, 0.83], "O2": [4.48, 3.39, 4.04], "O3": [6.05, 5.53, 9.65], "O5": [0.21, 1.27, 9.38], "O6": [7.75, 3.61, 0.32], "O7": [4.75, 7.42, 10.42], "O9": [2.47, 1.16, 10.43], "O10": [9.96, 1.97, 1.41], "O13": [9.9, 1.47, 4.47], "O14": [2.07, 7.56, 7.63], "O15": [6.83, 1.38, 4.36], "O16": [5.77, 8.32, 1.48], "O17": [2.29, 5.53, 0.2], "O18": [1.37, 3.01, 5.08], "O19": [9.66, 8.18, 8.29], "O21": [1.96, 1.86, 2.5], "O22": [9.43, 5.48, 1.08], "O23": [6.14, 6.25, 5.97], "O26": [8.78, 3.45, 3.19], "O27": [1.33, 10.5, 1.61], "O29": [8.49, 8.11, 2.6], "O30": [2.8, 4.65, 2.8], "O32": [-0.73, 7.33, 10.64], "O33": [9.78, 10.53, 3.1], "O34": [4.06, 5.79, 8.25], "O35": [11.01, 2.6, 7.46], "O37": [9.86, 10.01, 0.52], "O38": [8.61, 6.01, 9.93], "O39": [0.73, 7.6, 1.09], "O41": [6.84, 1.07, 0.55], "O42": [2.78, 9.38, 10.55], "O43": [2.75, 1.71, 7.65], "O44": [10.91, 8.7, 6.04], "O45": [6.02, 2.89, 9.57], "O47": [3.34, 1.56, 5.03], "O48": [8.82, 10.82, 8.82], "O50": [6.87, 6.19, 1.28], "O51": [4.41, 1.89, 1.44], "O52": [4.77, 10.36, 0.36], "O54": [0.54, 3.68, 10.0], "O55": [10.01, 5.34, 7.95], "O56": [1.86, 4.32, 7.64], "O58": [11.0, 6.15, 3.44], "O59": [3.45, 3.39, 9.43], "O61": [1.01, 5.79, 5.74], "O62": [0.47, 8.46, 3.51], "O64": [1.55, 10.68, 4.3], "O65": [6.32, 3.64, 2.35], "O67": [0.73, 9.6, 8.98], "O68": [2.79, 7.59, 2.14], "O69": [7.04, 7.54, 8.55], "O70": [3.61, 5.96, 5.61], "O71": [7.65, 9.04, 10.56], "O72": [3.62, 10.0, 2.41], "Ti73": [6.5, 10.18, 0.93], "Ti75": [4.7, 4.69, 2.66], "Ti76": [4.0, 5.12, 10.11], "Ti78": [10.57, 7.07, 4.95], "Ti79": [0.16, 0.98, 2.54], "Ti80": [3.08, 0.71, 1.22], "Ti81": [6.59, 7.28, 10.61], "Ti83": [9.97, 8.96, 2.09], "Ti84": [9.82, 2.78, 10.57], "Ti85": [5.82, 6.45, 7.82], "Ti86": [2.63, 2.94, 3.83], "Ti88": [1.76, 1.24, 6.13], "Ti89": [2.58, 5.93, 7.05], "Ti90": [1.74, 6.11, 1.89], "Ti91": [8.38, 2.47, 4.86], "Ti92": [3.84, 8.67, 0.77], "Ti93": [1.23, 9.09, 7.3], "Ti94": [7.41, 4.12, 9.3], "Ti95": [2.35, 9.23, 3.46], "Ti96": [5.96, 2.6, 0.78], "Ti97": [8.82, 6.69, 7.85], "Ti98": [1.34, 10.59, 10.49], "Ti100": [10.8, 4.36, 6.68], "Ti101": [9.36, 9.37, 9.69], "Ti102": [1.71, 2.84, 8.85], "Ti103": [5.31, 2.12, 5.16], "Ti105": [6.81, 7.4, 2.81], "Ti106": [10.28, 10.24, 5.0], "C108": [9.41, 6.36, 10.91]}}, {"charge": "0", "unpaired_electrons": 0, "lowest_of_the_charges_tried_at_fermi_levels": "above 1.39 eV and below 3.25 eV", "formation_energy_in_r2scan_ev": 6.65, "bonds_of_the_added_C": "O at 1.25, O at 1.27, O at 1.30 Å", "unpaired_electrons_tried_in_either_method": [0], "starts": {"HSE06": 1, "r²SCAN": 11}, "largest_force_ev_per_angstrom": 0.018, "relaxed_positions_of_atoms_that_moved_over_0.15_angstrom": {"O1": [4.63, 4.43, 0.82], "O2": [4.47, 3.39, 4.06], "O3": [6.04, 5.59, 9.65], "O5": [0.16, 1.28, 9.36], "O6": [7.71, 3.61, 0.34], "O7": [4.83, 7.65, 10.29], "O9": [2.41, 1.19, 10.39], "O10": [9.9, 1.94, 1.38], "O12": [9.23, 4.09, 5.64], "O13": [9.86, 1.45, 4.44], "O14": [2.06, 7.53, 7.64], "O16": [5.75, 8.37, 1.49], "O17": [2.39, 5.61, 0.13], "O18": [1.36, 2.97, 5.06], "O19": [9.73, 8.15, 8.3], "O21": [1.9, 1.87, 2.48], "O22": [9.36, 5.48, 1.06], "O23": [6.14, 6.27, 5.99], "O26": [8.76, 3.45, 3.17], "O27": [1.33, 10.52, 1.58], "O29": [8.48, 8.09, 2.67], "O30": [2.79, 4.59, 2.79], "O32": [-1.23, 7.34, 10.63], "O33": [9.8, 10.49, 3.07], "O34": [4.08, 5.77, 8.23], "O35": [11.0, 2.58, 7.45], "O37": [9.83, 9.96, 0.5], "O38": [8.68, 5.79, 9.81], "O39": [0.61, 7.51, 1.06], "O42": [2.73, 9.39, 10.54], "O43": [2.74, 1.68, 7.62], "O44": [10.91, 8.69, 6.02], "O45": [5.97, 2.94, 9.56], "O47": [3.34, 1.53, 5.01], "O48": [8.81, 10.78, 8.76], "O50": [6.84, 6.24, 1.25], "O51": [4.35, 1.93, 1.47], "O52": [4.71, 10.44, 0.36], "O54": [0.54, 3.67, 9.99], "O55": [10.05, 5.32, 7.89], "O56": [1.87, 4.28, 7.62], "O58": [11.01, 6.15, 3.43], "O59": [3.42, 3.35, 9.43], "O61": [1.04, 5.76, 5.71], "O62": [0.5, 8.44, 3.49], "O64": [1.55, 10.67, 4.3], "O65": [6.29, 3.66, 2.37], "O67": [0.69, 9.61, 8.97], "O68": [2.89, 7.66, 2.11], "O69": [7.13, 7.55, 8.57], "O70": [3.61, 5.96, 5.61], "O71": [7.53, 9.22, 10.5], "O72": [3.61, 10.08, 2.43], "Ti73": [6.44, 10.27, 0.94], "Ti75": [4.63, 4.7, 2.67], "Ti76": [4.02, 5.05, 10.06], "Ti78": [10.6, 7.04, 4.9], "Ti79": [0.12, 0.97, 2.51], "Ti80": [3.04, 0.75, 1.2], "Ti81": [6.59, 7.42, 10.6], "Ti83": [9.96, 8.88, 2.05], "Ti84": [9.77, 2.8, 10.57], "Ti85": [5.83, 6.5, 7.84], "Ti86": [2.61, 2.94, 3.79], "Ti89": [2.57, 5.9, 7.05], "Ti90": [1.65, 6.31, 1.74], "Ti91": [8.37, 2.47, 4.85], "Ti92": [3.83, 8.71, 0.76], "Ti93": [1.19, 9.05, 7.3], "Ti94": [7.4, 4.15, 9.29], "Ti95": [2.38, 9.24, 3.45], "Ti96": [5.9, 2.68, 0.79], "Ti97": [8.86, 6.67, 7.82], "Ti98": [1.32, 10.58, 10.48], "Ti100": [10.82, 4.33, 6.63], "Ti101": [9.32, 9.35, 9.67], "Ti102": [1.66, 2.78, 8.84], "Ti103": [5.28, 2.11, 5.16], "Ti105": [6.8, 7.4, 2.8], "Ti106": [10.29, 10.21, 4.97], "C108": [9.24, 6.3, 10.86]}}, {"charge": "−1", "unpaired_electrons": 1, "carriers": "some trapped elsewhere in the film", "lowest_of_the_charges_tried_at_fermi_levels": "above 3.25 eV and below 3.59 eV", "formation_energy_in_r2scan_ev": 9.44, "correction_included_in_hse06_ev": 0.19, "bonds_of_the_added_C": "O at 1.25, O at 1.27, O at 1.30 Å", "atoms_with_most_spin": [{"atom": "Ti88", "spin": 0.89, "from_the_added_atom_angstrom": 7.5, "bonds": "O at 2.10, O at 2.11, O at 2.14, O at 2.16, O at 2.18, O at 2.19, O at 2.20 Å"}], "unpaired_electrons_tried_in_either_method": [1], "starts": {"HSE06": 2, "r²SCAN": 16}, "largest_force_ev_per_angstrom": 0.013, "relaxed_positions_of_atoms_that_moved_over_0.15_angstrom": {"O1": [4.65, 4.43, 0.8], "O2": [4.49, 3.55, 4.1], "O3": [6.04, 5.62, 9.65], "O5": [0.17, 1.27, 9.34], "O6": [7.71, 3.62, 0.34], "O7": [4.83, 7.69, 10.27], "O9": [2.39, 1.19, 10.45], "O10": [9.91, 1.92, 1.37], "O12": [9.25, 4.1, 5.63], "O13": [9.9, 1.48, 4.48], "O14": [2.02, 7.5, 7.68], "O16": [5.75, 8.38, 1.5], "O17": [2.4, 5.63, 0.11], "O18": [1.41, 3.09, 5.02], "O19": [9.73, 8.18, 8.28], "O21": [1.88, 1.87, 2.49], "O22": [9.36, 5.49, 1.06], "O23": [6.15, 6.28, 5.99], "O24": [5.47, 10.69, 5.69], "O26": [8.76, 3.45, 3.16], "O27": [1.3, 10.5, 1.62], "O29": [8.48, 8.12, 2.65], "O30": [2.8, 4.63, 2.73], "O32": [-1.23, 7.34, 10.61], "O33": [9.78, 10.51, 3.11], "O34": [4.09, 5.76, 8.22], "O35": [10.99, 2.58, 7.42], "O37": [9.81, 9.98, 0.52], "O38": [8.7, 5.77, 9.8], "O39": [0.6, 7.53, 1.06], "O42": [2.72, 9.4, 10.55], "O43": [2.79, 1.69, 7.66], "O44": [10.93, 8.65, 6.01], "O45": [5.97, 2.98, 9.57], "O47": [3.46, 1.58, 4.88], "O48": [8.79, 10.81, 8.8], "O50": [6.84, 6.25, 1.25], "O51": [4.35, 1.96, 1.51], "O52": [4.7, 10.46, 0.38], "O53": [2.68, 10.1, 6.89], "O54": [0.55, 3.66, 9.98], "O55": [10.08, 5.35, 7.86], "O56": [1.88, 4.27, 7.6], "O57": [6.84, 10.36, 2.73], "O58": [11.03, 6.15, 3.41], "O59": [3.42, 3.35, 9.44], "O61": [1.05, 5.77, 5.7], "O62": [0.5, 8.45, 3.49], "O64": [1.56, 10.66, 4.36], "O65": [6.29, 3.68, 2.37], "O67": [0.67, 9.6, 9.01], "O68": [2.88, 7.68, 2.1], "O69": [7.14, 7.56, 8.58], "O70": [3.61, 5.99, 5.61], "O71": [7.52, 9.23, 10.52], "O72": [3.61, 10.1, 2.45], "Ti73": [6.44, 10.29, 0.96], "Ti75": [4.64, 4.75, 2.65], "Ti76": [4.03, 5.03, 10.04], "Ti78": [10.61, 7.03, 4.9], "Ti79": [0.1, 0.98, 2.53], "Ti80": [3.03, 0.78, 1.25], "Ti81": [6.58, 7.43, 10.59], "Ti83": [9.97, 8.91, 2.07], "Ti84": [9.8, 2.81, 10.55], "Ti85": [5.85, 6.51, 7.84], "Ti86": [2.65, 2.97, 3.78], "Ti89": [2.57, 5.9, 7.05], "Ti90": [1.65, 6.32, 1.72], "Ti91": [8.36, 2.48, 4.87], "Ti92": [3.83, 8.74, 0.76], "Ti93": [1.16, 9.03, 7.34], "Ti94": [7.41, 4.15, 9.3], "Ti95": [2.37, 9.23, 3.45], "Ti96": [5.89, 2.7, 0.79], "Ti97": [8.89, 6.66, 7.82], "Ti98": [1.3, 10.59, 10.51], "Ti100": [10.85, 4.3, 6.61], "Ti101": [9.31, 9.36, 9.68], "Ti102": [1.68, 2.74, 8.78], "Ti103": [5.27, 2.17, 5.13], "Ti105": [6.8, 7.42, 2.8], "Ti106": [10.27, 10.19, 5.01], "C108": [9.25, 6.3, 10.85]}}, {"charge": "−2", "unpaired_electrons": 2, "carriers": "some trapped elsewhere in the film", "lowest_of_the_charges_tried_at_fermi_levels": "above 3.59 eV", "formation_energy_in_r2scan_ev": 12.44, "correction_included_in_hse06_ev": 0.43, "bonds_of_the_added_C": "O at 1.25, O at 1.27, O at 1.30 Å", "atoms_with_most_spin": [{"atom": "Ti88", "spin": 0.89, "from_the_added_atom_angstrom": 7.4, "bonds": "O at 2.10, O at 2.11, O at 2.13, O at 2.16, O at 2.17, O at 2.17, O at 2.22 Å"}, {"atom": "Ti94", "spin": 0.84, "from_the_added_atom_angstrom": 3.2, "bonds": "O at 1.97, O at 1.97, O at 2.02, O at 2.10, O at 2.10, O at 2.13 Å"}], "other_minima": [{"uncorrected_energy_over_this_in_hse06_ev": 1.13, "unpaired_electrons": 0}], "unpaired_electrons_tried_in_either_method": [0, 2], "starts": {"HSE06": 2, "r²SCAN": 29}, "largest_force_ev_per_angstrom": 0.022, "relaxed_positions_of_atoms_that_moved_over_0.15_angstrom": {"O1": [4.66, 4.43, 0.78], "O2": [4.49, 3.55, 4.11], "O3": [6.0, 5.68, 9.62], "O5": [0.23, 1.24, 9.34], "O6": [7.78, 3.53, 0.41], "O7": [4.82, 7.74, 10.25], "O9": [2.42, 1.2, 10.49], "O10": [9.98, 1.87, 1.36], "O12": [9.24, 4.11, 5.63], "O13": [9.91, 1.48, 4.5], "O14": [2.02, 7.5, 7.67], "O16": [5.75, 8.37, 1.49], "O17": [2.42, 5.65, 0.11], "O18": [1.41, 3.1, 5.02], "O19": [9.75, 8.18, 8.27], "O21": [1.9, 1.85, 2.51], "O22": [9.37, 5.5, 1.06], "O23": [6.1, 6.28, 5.94], "O24": [5.47, 10.69, 5.69], "O26": [8.78, 3.43, 3.16], "O27": [1.31, 10.44, 1.66], "O29": [8.49, 8.12, 2.63], "O30": [2.81, 4.61, 2.72], "O32": [-1.18, 7.34, 10.59], "O33": [9.77, 10.51, 3.14], "O34": [4.09, 5.76, 8.18], "O35": [10.99, 2.57, 7.42], "O37": [9.81, 9.99, 0.53], "O38": [8.67, 5.79, 9.82], "O39": [0.62, 7.54, 1.07], "O42": [2.73, 9.42, 10.55], "O43": [2.8, 1.69, 7.67], "O44": [10.93, 8.64, 6.01], "O47": [3.46, 1.59, 4.91], "O50": [6.84, 6.24, 1.23], "O51": [4.39, 1.96, 1.53], "O52": [4.72, 10.47, 0.38], "O53": [2.69, 10.1, 6.9], "O54": [0.54, 3.66, 9.97], "O55": [10.04, 5.33, 7.87], "O56": [1.87, 4.28, 7.6], "O58": [11.05, 6.15, 3.4], "O59": [3.41, 3.37, 9.43], "O61": [1.02, 5.77, 5.71], "O62": [0.5, 8.45, 3.5], "O64": [1.55, 10.67, 4.36], "O65": [6.29, 3.69, 2.37], "O67": [0.69, 9.58, 9.03], "O68": [2.89, 7.69, 2.1], "O69": [7.14, 7.59, 8.56], "O70": [3.57, 6.0, 5.57], "O71": [7.54, 9.21, 10.53], "O72": [3.63, 10.11, 2.46], "Ti73": [6.46, 10.26, 0.96], "Ti74": [4.71, 7.28, 5.0], "Ti75": [4.65, 4.73, 2.63], "Ti76": [4.04, 5.04, 10.02], "Ti78": [10.61, 7.03, 4.89], "Ti79": [0.13, 0.95, 2.55], "Ti80": [3.08, 0.8, 1.27], "Ti81": [6.57, 7.42, 10.57], "Ti83": [9.99, 8.93, 2.07], "Ti84": [9.8, 2.79, 10.56], "Ti85": [5.84, 6.53, 7.82], "Ti86": [2.66, 2.97, 3.79], "Ti89": [2.56, 5.9, 7.04], "Ti90": [1.67, 6.33, 1.71], "Ti91": [8.37, 2.48, 4.89], "Ti92": [3.84, 8.76, 0.76], "Ti93": [1.15, 9.03, 7.35], "Ti94": [7.41, 4.16, 9.26], "Ti95": [2.37, 9.25, 3.44], "Ti96": [5.96, 2.69, 0.75], "Ti97": [8.87, 6.67, 7.8], "Ti98": [1.31, 10.61, 10.54], "Ti100": [10.84, 4.29, 6.62], "Ti101": [9.33, 9.34, 9.69], "Ti102": [1.68, 2.74, 8.79], "Ti103": [5.28, 2.17, 5.15], "Ti105": [6.82, 7.4, 2.79], "Ti106": [10.27, 10.19, 5.04], "C108": [9.26, 6.31, 10.85]}}]}